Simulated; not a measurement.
{"formula": "Sc2GeO5", "space_group": "C2/c", "property": "surface energy and band edges", "of": {"face": "(0 0 1)", "termination": "half a plane of Sc, with O at 0.55 Å, O at 1.00 Å, 2 O at 1.17 Å, Sc at 1.37 Å, GeO at 1.70 Å, GeO at 2.74 Å, Sc at 3.08 Å, 2 O at 3.27 Å, O at 3.44 Å, O at 3.89 Å and 2 Sc at 4.41 Å beneath it as cut"}, "method": {"name": "r²SCAN on a slab, with HSE06 for the band edges that are marked so", "program": "dft", "known_error": "In our tests on ten faces, ionisation energies were on average 0.4 eV off in HSE06 and 0.8 in r²SCAN, and up to 1.1 and 1.7 too low (MgO), and seven faces' affinities 0.3 and 0.4 eV off on average, and up to 0.9 and 1.2; the surface energy is untested."}, "notes": ["The band edges are the crystal's own, and leave out the face's states in the gap.", "The cut leaves half of one plane on each side, and a face that ends in a whole plane can have very different values.", "The cut breaks 17.5 Sc–O (2.09 to 2.44 Å) bonds per nm², for the two new faces together.", "The slab is bare and stoichiometric. A learned potential (PET-OMat) chose its cut and starting positions, from which r²SCAN relaxed it, with its middle held. A reconstruction may have been missed.", "The remaining notes are on the crystal's structure and ground state.", "A crystal with this formula and space group has been made, but this one began from another, predicted structure, and needn't have the same arrangement of atoms.", "The gap in r²SCAN is typically 20 to 30% too narrow, by our tests."], "caution": "Some of these results are doubtful; see the notes after them.", "values": {"surface_energy_J_per_m2": 1.26, "ionisation_energy_eV": 6.07, "electron_affinity_eV": 1.03, "ionisation_energy_hse06_eV": 6.76, "electron_affinity_hse06_eV": 0.65, "gap_at_face_eV": 4.06, "filled_surface_states_above_valence_top_eV": 0.47, "empty_surface_states_below_conduction_bottom_eV": 0.51, "tensile_surface_stress_averaged_over_directions_N_per_m": -0.2, "outer_atoms_move_out_from_slab_middle_A": {"Sc": -0.43}}, "structure": {"cell": {"a": 13.959, "b": 6.533, "c": 10.139, "beta": 120.41}, "sites": [["Sc", "8f", 0.0476, 0.2521, -0.0041], ["Sc", "8f", 0.1384, 0.3808, 0.3477], ["Ge", "8f", 0.1824, 0.1022, 0.8117], ["O", "8f", 0.0108, 0.4025, 0.3894], ["O", "8f", 0.0748, 0.0344, 0.6302], ["O", "8f", 0.131, 0.3058, 0.8701], ["O", "8f", 0.1981, 0.3346, 0.1933], ["O", "8f", 0.2028, 0.0902, 0.4412]], "relaxed_in": "r²SCAN", "starting_structure": "a calculated one from the Alexandria database", "slab": {"atoms": 96, "thickness_A": 26.2, "surface_cell": {"a": 6.53, "b": 7.71, "gamma": 115.1}}}, "ground_state": {"method": "r²SCAN", "program": "dft", "energy_above_hull_meV_per_atom": 44, "magnetic_order": "none"}, "notes_on_the_results": {"notes": ["Relaxing moves O atoms by up to 1.0 Å, so the values are of a face that has rearranged, and may no longer end as it was cut.", "Another cut of this face gives 1.14 J/m².", "The remaining notes are on the crystal's structure and ground state.", "The crystal lies 44 meV per atom above another structure of this formula, one from the Materials Project in space group C2/c too but with its atoms arranged differently."]}, "run_times": {"this_property": ["The learned potential PET-OMat, first guess at the structure, which DFT may not use (32 atoms): 13 s on 4 vCPUs (AMD EPYC).", "The learned potential PET-OMat, screening and relaxations of candidate slabs, 4 runs: from 4.0 min (at most 128 atoms, 1 face) to 24 min (at most 128 atoms, 13 faces) on 16 vCPUs, summing to 38 min.", "r²SCAN relaxation in a fixed cell, 8 runs (cell with vacuum): from 31 s (64 atoms, 9 k-points, 6 steps) to 87 s (160 atoms, 6 k-points, 5 steps) on 16 vCPUs, summing to 6.8 min.", "r²SCAN single point, 14 runs: from 10 s (32 atoms, 45 k-points) to 86 s (160 atoms, 8 k-points, cell with vacuum) on 16 vCPUs, summing to 6.6 min.", "r²SCAN single point, 2 runs (32 atoms): 26 s (40 k-points) and 26 s (36 k-points) on 4 vCPUs (Intel Xeon).", "r²SCAN single point with band energies, 4 runs (cell with vacuum): from 76 s (96 atoms, 12 k-points, bands at 20 k-points) to 2.9 min (160 atoms, 8 k-points, bands at 14 k-points) on 16 vCPUs (AMD EPYC), summing to 7.0 min.", "r²SCAN single point with band energies, 2 runs (32 atoms, bands at 1 k-point): 15 s (16 k-points) and 18 s (24 k-points) on 4 vCPUs.", "HSE06 single point with band energies (32 atoms, 16 k-points, bands at 3 k-points): 31 s on 16 vCPUs (AMD EPYC).", "HSE06 single point, 4 runs (cell with vacuum): from 45 s (64 atoms, 4 k-points) to 78 s (96 atoms, 2 k-points) on 16 vCPUs (AMD EPYC), summing to 4.0 min.", "Together these used 17 vCPU-hours.", "These runs were for 4 cuts of its faces together."]}}